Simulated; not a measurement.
{"formula": "Na2CaMgSb2", "space_group": "Pmc2_1", "property": "band gap", "method": {"name": "HSE06, without phonons or spin–orbit coupling, but for the values that name the coupling", "program": "dft", "known_error": "In our tests on 150 semiconductors to which it gave 1 to 4 eV, HSE06 missed the measured gap by 0.3 eV on average, and was up to about 1 eV too narrow in ionic ones."}, "notes": ["The change that spin–orbit coupling makes to the gap is from HSE06 made self-consistent with it.", "In our tests on 16 gaps under 4 eV, HSE06 with the coupling was 0.2 eV narrower than measured on average, and it can be 1 eV narrower in an ionic crystal.", "Coordinates of k are in the reciprocal axes of the conventional cell."], "values": {"band_gap_eV": 1.48, "gap_type": "indirect, but nearly direct", "valence_top_at": "Γ", "conduction_bottom_at": "zone-boundary point k = (0.5, 0.5, 0)", "least_direct_gap_eV": 1.49, "least_direct_gap_at": "Γ", "band_gap_with_spin_orbit_eV": 1.32, "least_direct_gap_with_spin_orbit_eV": 1.35}, "structure": {"cell": {"a": 4.706, "b": 9.037, "c": 7.773}, "sites": [["Na", "2a", 0, 0.1656, 0], ["Na", "2b", 0.5, 0.0827, 0.3184], ["Ca", "2a", 0, 0.4437, 0.3605], ["Mg", "2b", 0.5, 0.3129, 0.7021], ["Sb", "2a", 0, 0.1629, 0.601], ["Sb", "2b", 0.5, 0.3819, 0.0749]], "relaxed_in": "r²SCAN+rVV10", "starting_structure": "a calculated one, made by putting other elements into a structure from the Materials Project or the Crystallography Open Database and relaxing it with the learned potential PET-OMat"}, "ground_state": {"method": "r²SCAN+rVV10", "program": "dft", "energy_above_hull_meV_per_atom": 0, "band_gap_eV": 1.3, "band_gap_with_spin_orbit_eV": 1.16, "magnetic_order": "none"}, "run_times": {"this_property": ["HSE06 single point with band energies, 2 runs (12 atoms): 12 s (18 k-points, bands at 1 k-point) and 29 s (54 k-points, bands at 5 k-points) on 16 vCPUs.", "HSE06+SOC single point with band energies (12 atoms, 18 k-points, bands at 1 k-point): 64 s on 32 vCPUs (Intel Xeon).", "Together these used 45 vCPU-minutes."]}}